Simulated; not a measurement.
{"formula": "Ag9InGa2", "space_group": "P4/mmm", "property": "electric field gradients and quadrupole couplings", "method": {"name": "r²SCAN", "program": "dft", "known_error": "In our tests on 74 crystals, 83 quadrupole couplings of various elements lay typically 10% from the measured ones, and within 25% four times in five, though small ones can be far off."}, "notes": ["Spin–orbit coupling is left out, which can move the gradients at and beside In. In our tests it moved some heavy elements' by next to nothing, and Bi's in Bi₂Se₃ by over half."], "caution": "Some of these results are doubtful; see the notes after them.", "structure": {"cell": {"a": 4.1, "c": 12.434}, "sites": [["Ag", "1a", 0, 0, 0], ["Ag", "2e", 0, 0.5, 0.5], ["Ag", "2g", 0, 0, 0.3373], ["Ag", "4i", 0, 0.5, 0.174], ["In", "1c", 0.5, 0.5, 0], ["Ga", "2h", 0.5, 0.5, 0.3362]], "relaxed_in": "r²SCAN", "starting_structure": "a calculated one from the Alexandria database"}, "values": {"sites": null}, "ground_state": {"method": "r²SCAN", "program": "dft", "energy_above_hull_meV_per_atom": 32, "magnetic_order": "none"}, "notes_on_the_results": {"notes": ["The gradients are for atoms at rest. Vzz is the tensor's principal value of largest size, in 10²¹ V/m², and η its asymmetry. C_Q is the size of eQVzz/h, for ⁶⁹Ga, which has spin 3/2 and Q = +171 mb (Stone, IAEA, INDC(NDS)-0833, 2021). A site's number counts its element's sites in the structure's order. None is given as a value, since a gradient at Ga didn't settle.", "The gradient at Ga didn't settle, since its Vzz of about −0.07 changes by 0.32 on a coarser mesh of k-points.", "Vzz at other sites: Ag1 −2.86, Ag2 −3.55, Ag3 −3.31, Ag4 −2.98, In −0.06. Vzz at In is unsure, since it changes much with the k-points.", "At another element's site that isn't called unsure, a coarser mesh of k-points may change the gradient by up to a quarter, or by 0.04 × 10²¹ V/m² where it is small."]}, "run_times": {"this_property": ["r²SCAN single point with electric field gradients (12 atoms, 968 k-points): 17 s on 16 vCPUs (Intel Xeon).", "r²SCAN single point with electric field gradients (12 atoms, 432 k-points): 37 s on 4 vCPUs (Intel Xeon).", "Together these used 7.0 vCPU-minutes."]}}